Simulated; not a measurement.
{"formula": "KSH", "space_group": "P2_1/m", "property": "relaxed structure and formation energy", "method": {"name": "r²SCAN", "program": "dft", "known_error": "On compounds other than oxides and halides in our tests, it missed measured formation enthalpies by 0.06 eV per atom and volumes by 1.6% on average. Its competing phases and elements may have used one too. Put on one zero, their energies agreed within 0.13 meV per atom in nine of ten, but about one magnetic run in fifty ended in another state."}, "notes": ["A learned potential took the relaxation's first steps, and DFT finished it. No distortion of lower symmetry was looked for, except any that an order of spins or orbitals brings, so the crystal may be unstable against one.", "The hull is built from a list of measured and predicted phases of these elements, in the same method. Most of those were relaxed by a learned potential and then loosely by DFT, which in a few left the potential's cell as it was.", "The formation energy leaves out zero-point energy, which matters with so much hydrogen.", "The formation energy is relative to bcc K, H₂ molecules and orthorhombic S₈.", "The gap in r²SCAN is typically 20 to 30% too narrow, by our tests."], "caution": "Some of these results are doubtful; see the notes after them.", "values": {"formation_energy_eV_per_atom": -0.912, "energy_above_hull_meV_per_atom": 0, "cohesive_energy_eV_per_atom": 2.96, "band_gap_eV": 3.88, "gap_is_direct": true, "least_direct_gap_eV": 3.88, "density_g_per_cm3": 1.73, "volume_Å3_per_atom": 23.14, "magnetic_order": "none", "dimensions_of_bonding": 3, "is_polar": false, "nearest_neighbours_Å": {"H–S": 1.35, "K–S": 3.25}, "neighbours": {"K": "6 S (3 at 3.25, 2 at 3.33 and 1 at 3.34 Å) [KS₆ octahedron, angles 79 to 98°]", "H": "1 S at 1.35 Å, facing 2 S at 3.36 Å (S–H···S 124°, beyond van der Waals contact)", "S": "1 H at 1.35 Å and 6 K (3 at 3.25, 2 at 3.33 and 1 at 3.34 Å)"}, "lowest_mixture_of_other_formulas": [{"formula": "K2S2", "space_group": "P-62m", "share_of_atoms": 0.667, "formation_energy_eV_per_atom": -1.112, "structure_is_from": "the Materials Project"}, {"formula": "H2", "share_of_atoms": 0.333}], "energy_above_that_mixture_meV_per_atom": -170}, "measured": ["Measured on KHS (trigonal, R-3m): density 1.7 g/cm³.", "Measured on KHS (rhombohedral, R-3m): density 1.69 g/cm³ (directly measured, not from X-rays).", "Measured on KHS (hexagonal, R-3m): density 1.69 g/cm³ (298 K).", "Measured on KHS (R-3m): formation enthalpy -264.3 kJ/mol (298.15 K).", "Measured on KHS (R-3m): formation enthalpy -63.2 kcal/mol (298 K).", "Measured on KHS (R-3m): formation enthalpy -63.31 kcal/mol."], "structure": {"cell": {"a": 4.363, "b": 4.921, "c": 6.588, "beta": 100.96}, "sites": [["K", "2e", 0.2351, 0.25, 0.2622], ["H", "2e", 0.5276, 0.25, 0.8962], ["S", "2e", 0.2578, 0.25, 0.7578]], "relaxed_in": "r²SCAN", "before_relaxation": {"source": "a calculated one from the Materials Project", "space_group": "P2_1/m", "cell": {"a": 4.366, "b": 4.927, "c": 6.591, "beta": 101.12}, "sites": [["K", "2e", 0.2327, 0.25, 0.262], ["H", "2e", 0.5295, 0.25, 0.8955], ["S", "2e", 0.2595, 0.25, 0.7576]]}}, "notes_on_the_results": {"notes": ["Another structure of this formula, one from the Materials Project in space group R3m, lies 2 meV per atom above the crystal, which counts as a tie, and has nearly the same volume.", "The relaxed crystal is itself among the listed phases, one from the Materials Project, and the Materials Project or the COD lists a sample in its space group.", "No moments survive from a start with parallel spins.", "The band gap is direct, at Γ."]}, "run_times": {"relaxation_and_ground_state": ["r²SCAN single point, 2 runs (6 atoms): 10 s (72 k-points, spin-polarised) and 15 s (280 k-points) on 4 vCPUs (AMD EPYC).", "r²SCAN relaxation (6 atoms, 72 k-points, 4 steps): 8 s on 4 vCPUs (AMD EPYC).", "r²SCAN single point with band energies, 2 runs (6 atoms, 72 k-points): 6 s (bands at 5 k-points) and 8 s (bands at 159 k-points) on 4 vCPUs (AMD EPYC).", "Together these used 3.1 vCPU-minutes."]}}